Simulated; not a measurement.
{"formula": "ZnMoO4", "space_group": "C2/c", "property": "band gap under pressure", "method": {"name": "r²SCAN+rVV10, from cells of slightly less and more volume with the shape and atoms relaxed, at 0 K", "program": "dft", "known_error": "In our tests of r²SCAN on nine mostly stiff crystals without moments, the gap's dE/d ln V was on average 1.0 eV from the measured one and its dE/dP 7 meV per GPa, though a soft crystal's error per GPa can be many times that."}, "notes": ["Its molecules, chains or layers are only weakly bound to one another, so the modulus, and any slope per GPa, is rough.", "The remaining notes are on the crystal's structure and ground state.", "The gap in r²SCAN+rVV10 is typically 20 to 30% too narrow, by our tests."], "caution": "The crystal's structure or ground state is in some doubt; see the notes after the results.", "structure": {"cell": {"a": 6.372, "b": 12.316, "c": 4.742, "beta": 131.13}, "sites": [["Zn", "4e", 0, 0.1084, 0.25], ["Mo", "4e", 0, 0.5959, 0.25], ["O", "8f", 0.2309, 0.4558, 0.2437], ["O", "8f", 0.2248, 0.3205, 0.7548]], "relaxed_in": "r²SCAN+rVV10", "starting_structure": "a calculated one from the Alexandria database"}, "values": {"gap_slope_with_pressure_meV_per_GPa": -74.5, "gap_slope_with_log_volume_eV": 3.11, "least_direct_gap_slope_with_log_volume_eV": 3.7, "hydrostatic_bulk_modulus_GPa": 41.7}, "ground_state": {"method": "r²SCAN+rVV10", "program": "dft", "energy_above_hull_meV_per_atom": 49, "band_gap_eV": 2.96, "magnetic_order": "none"}, "notes_on_the_results": {"notes": ["With 2% less and more volume (steps of 0.02 in ln V), and the shape and atoms relaxed, the pressure changes by +0.91 and −0.76 GPa, which is a bulk modulus of 41.7 GPa. Each 1% of volume changes a by 0.05%, b by 0.92% and c by 0.06%, and the angles too.", "The r²SCAN+rVV10 gap changes by −61 meV when squeezed and by +63 meV when stretched, so dE/d ln V is 3.11 eV and dE/dP is −74.5 meV per GPa.", "The least direct gap changes by −81 meV when squeezed and by +67 meV when stretched, so its dE/d ln V is 3.70 eV and its dE/dP is −88.6 meV per GPa.", "The remaining notes are on the crystal's structure and ground state.", "The crystal lies 49 meV per atom above another structure of this formula, one from the Materials Project in space group P2/c.", "Another structure of this formula, a measured one (COD 1528282) in space group P-1, lies 12 meV per atom below the crystal."]}, "run_times": {"this_property": ["r²SCAN+rVV10 relaxation in a fixed cell, 7 runs (12 atoms, 252 k-points): from 9 s (1 step) to 21 s (7 steps) on 16 vCPUs (AMD EPYC), summing to 1.7 min.", "r²SCAN+rVV10 single point with band energies, 3 runs (12 atoms, bands at 46 k-points): from 12 s (75 k-points) to 12 s (60 k-points) on 4 vCPUs (AMD EPYC), summing to 36 s.", "Together these used 30 vCPU-minutes."]}}